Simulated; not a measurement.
{"formula": "ScRuPtGa", "space_group": "F-43m", "property": "optical response and colour of a metal", "method": {"name": "r²SCAN", "program": "dft", "known_error": "In our tests on 21 metals, its reflectance near 633 nm missed the measured one by 4 percentage points in the median, but by 19 to 28 in copper, TiN and AuAl₂, and in an earlier test by 38 in VN."}, "notes": ["The spectrum is that of independent particles, without local fields or spin–orbit coupling. The free electrons' damping isn't calculated, but taken as 0.1 eV. The transitions between bands are smeared by 0.1 eV, and their lifetimes, which would smooth peaks and dips, are left out.", "A reflectance is a flat surface's at normal incidence, and the colour is that of its mirror reflection in daylight. They and ε are means over polarisations. The film is free-standing and has that mean ε, and the sunlight is AM1.5G. The sphere is far smaller than the wavelength, and a value for a range is a mean over photon energy. The dip is the lowest clear local minimum from 390 to 750 nm, and its place is only rough.", "The lowest plasmon is taken as the first energy at which ε₁ rises through zero with an ε₂ under 2, or under 5 if that zero is sharp. The strongest peak of energy loss can lie far higher. Over 8 eV ε₁ often grazes zero, so the plasmon can be many eV wide, and another zero could have counted. Its energy hasn't been tested against measurement."], "values": {"unscreened_plasma_energy_of_free_electrons_eV": 2.54, "lowest_plasmon_eV": 14.18, "interband_onset_eV": null, "reflectance_percent": {"450 nm": 42, "550 nm": 44, "633 nm": 50, "650 nm": 51}, "permittivity_at_633_nm": {"ε1": 1.4, "ε2": 17}, "dip_in_reflectance": {"wavelength_nm": 460, "reflectance_percent": 42}, "interband_ε2": {"0.5 eV": 44, "0.75 eV": 44, "1 eV": 40, "1.25 eV": 32, "1.5 eV": 27, "2 eV": 16, "3 eV": 16, "5 eV": 15}, "colour_CIELAB": {"L*": 73, "a*": 2, "b*": 3, "C*": 4}, "sunlight_absorbed_by_an_opaque_piece_percent": 47, "daylight_through_a_10_nm_film_percent": 29, "absorption_of_a_small_sphere_in_water_um2_per_um3": {"400 to 700 nm": 12, "700 to 1350 nm": 4.7}, "mean_interband_ε2_from_800_to_2500_nm": 38}, "structure": {"cell": {"a": 6.235}, "sites": [["Sc", "4a", 0, 0, 0], ["Ru", "4c", 0.25, 0.25, 0.25], ["Pt", "4d", 0.75, 0.75, 0.75], ["Ga", "4b", 0.5, 0.5, 0.5]], "relaxed_in": "r²SCAN", "starting_structure": "a calculated one from the Open Quantum Materials Database"}, "ground_state": {"method": "r²SCAN", "program": "dft", "energy_above_hull_meV_per_atom": 0, "magnetic_order": "none"}, "notes_on_the_results": {"notes": ["The mean ε₁ first rises through zero at 0.29 eV, but with an ε₂ of 57 that is too damped to count as a plasmon. The lowest zero that is sharp, or has little loss, is the plasmon at 14.18 eV.", "Up to 8 eV, the mean ε₂ of the transitions between bands has local peaks of 44 at 0.7 eV, 18 at 3.5 eV and 16 at 4.7 eV. It is already over 1 at 0.3 eV, the lowest energy that is looked at, so no onset is given. A clear window, in which it stays under 1 just above the plasmon, is looked for only where the plasmon lies under 5 eV.", "The absorption of a small sphere of it in water has no strong, clear peak between 0.5 and 5 eV, but rises to 36 μm² per μm³ by 5 eV. The sphere's plasmon needs ε₁ near −3.5 and a small ε₂."]}, "run_times": {"this_property": ["r²SCAN single point with independent-particle optics (4 atoms, 1,024 k-points, 65 bands, k·p interpolation between the k-points): 37 s on 4 vCPUs (Intel Xeon)."]}}